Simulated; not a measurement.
{"formula": "SrAs2O4", "space_group": "C2", "property": "lattice thermal conductivity", "of": {"temperature_K": 600}, "method": {"name": "the phonons' Boltzmann equation by relaxation times, with three-phonon and isotope scattering, and wave-like tunnelling between branches, on forces from r²SCAN+rVV10", "program": "The DFT code and phono3py 4.13, with our own scripts for the force constants", "known_error": "In our tests near 300 K, some in PBEsol, crystals that were too anharmonic for this method or had imaginary modes came out at 0.3 to 4 times the measured value."}, "notes": ["The crystal is taken as perfectly ordered, and any mixing of its elements on one kind of site, as in a solid solution, would usually lower the conductivity, and greatly if their masses differ widely.", "An element's sites are numbered in the order in which the structure lists them.", "Wavevectors q are in the reciprocal axes of the conventional cell.", "The remaining notes are on the crystal's structure and ground state.", "The gap in r²SCAN+rVV10 is typically 20 to 30% too narrow, by our tests."], "caution": "Some of these results are doubtful; see the notes after them.", "values": {"conductivity_W_per_m_K": null}, "structure": {"cell": {"a": 17.57, "b": 4.435, "c": 6.315, "beta": 93.12}, "sites": [["Sr", "4c", 0.2462, 0, 0.2501], ["As", "4c", 0.0954, 0.4641, 0.4253], ["As", "4c", 0.0915, 0.9651, 0.7835], ["O", "4c", 0.1049, 0.5706, 0.7074], ["O", "4c", 0.1067, 0.0702, 0.5047], ["O", "4c", 0.1821, 0.0103, 0.8969], ["O", "4c", 0.1896, 0.5083, 0.3677]], "relaxed_in": "r²SCAN+rVV10", "starting_structure": "a guess, made by putting other elements into another crystal's structure, and relaxing or resizing it with learned potentials"}, "ground_state": {"method": "r²SCAN+rVV10", "program": "dft", "energy_above_hull_meV_per_atom": 13, "magnetic_order": "none"}, "notes_on_the_results": {"notes": ["The conductivity isn't settled, since the fitted force constants give imaginary phonons, among them one of 6i cm⁻¹ at the zone-boundary point q = (1, 0, 0) (in the Brillouin zone of C2), moving the atoms mostly along b, with 49% of its kinetic energy on As (25% on As1 and 25% on As2), 29% on Sr and 21% on O, which may be the fit's error or a real instability.", "With the imaginary modes simply left out, phono3py gives 1.2 W/(m K) at 600 K, as a mean over directions, with principal values from 0.56 to 2.0. That is by relaxation times and tunnelling, and without four-phonon scattering. It may be far off, and counts as no value. In our test in DFT, five real crystals with modes of up to 110i cm⁻¹ came out at 0.3 to 1.9 times their measured conductivities.", "Its harmonic spectrum, by frozen waves, leaves it unsettled whether any mode is imaginary. The lowest came out at 8i cm⁻¹ at the zone-boundary point q = (1, 0, 0).", "The remaining notes are on the crystal's structure and ground state.", "Learned potentials relaxed some other structures of this formula and put them higher, and DFT didn't calculate them, so one may still be lower."]}, "run_times": {"this_property": ["Drawing of randomly displaced supercells: 3 s on 4 vCPUs (AMD EPYC).", "r²SCAN+rVV10 single point, 140 runs: from 8 s (56 atoms, 4 k-points) to 21 s (70 atoms, 2×2×2 k-mesh) on 16 vCPUs (AMD EPYC), summing to 28 min.", "r²SCAN+rVV10 single point, 6 runs: from 17 s to 25 s (both of those: 56 atoms, 3 k-points) on 4 vCPUs (AMD EPYC), summing to 2.1 min.", "r²SCAN DFPT permittivity and Born charges with their ground state (14 atoms, 36 k-points, further k-points of its own for the field's response): 18 s on 16 vCPUs (AMD EPYC).", "phono3py, harmonic phonons, after a fit of force constants to given forces (14 atoms, 594 q-points): 4.3 min on 16 vCPUs (AMD EPYC).", "phono3py, phonon Boltzmann transport by relaxation times with three-phonon scattering, after a fit of force constants to given forces (14 atoms, 594 q-points): 7.0 min on 16 vCPUs (AMD EPYC).", "Together these used 11 vCPU-hours."]}}